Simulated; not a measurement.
{"formula": "MgHg2S3", "space_group": "Cmc2_1", "property": "dielectric response", "method": {"name": "r²SCAN perturbation theory for the field, and r²SCAN+rVV10 finite displacements for the vibrations, at 0 K", "program": "dft", "known_error": "In our tests against measurements, in r²SCAN, electronic permittivities of main-group and closed-shell compounds were typically 4% too high (65 crystals), and static ones under 20 were 4% off (85, mostly measured at room temperature)."}, "notes": ["In our tests on crystals that have gaps under 1.5 eV and no Pb or Bi, the electronic permittivity was up to 40% off.", "The indices and the reflectance, at normal incidence, hold well below the gap and above the vibrations, and the polarisability is by Clausius and Mossotti's relation. A single permittivity is a mean over directions, and the single index and the reflectance follow from the mean electronic permittivity. The principal indices are listed lowest first, and the birefringence is their spread.", "Tensors have x along a and y in the plane of a and b, and a Born tensor is that of the atom at its site's listed position, with a row for each direction of the field. An element's sites are numbered in the structure's order.", "The listed frequencies are harmonic, at Γ and transverse, with each degenerate set given once. Stability away from Γ wasn't calculated.", "The static permittivity is for a cell that keeps its shape, so it leaves out any part from a piezoelectric strain.", "The values leave out spin–orbit coupling.", "The remaining notes are on the crystal's structure and ground state.", "Without spin–orbit coupling, a narrow gap in r²SCAN+rVV10 of a compound of Sb, Te, Hg or Tl can be too wide as well as too narrow."], "caution": "Some of these results are doubtful; see the notes after them.", "values": {"static_permittivity": 13.1, "electronic_permittivity": 6.28, "ionic_permittivity": 6.82, "refractive_index": 2.51, "principal_refractive_indices": [2.494, 2.503, 2.521], "birefringence": 0.027, "reflectance_below_the_gap": 0.185, "electronic_polarisability_Å3_per_formula_unit": 22.4, "static_permittivity_tensor": [[12.8, 0, 0], [0, 12.3, 0], [0, 0, 14.2]], "electronic_permittivity_tensor": [[6.22, 0, 0], [0, 6.27, 0], [0, 0, 6.36]], "born_charges_e": [{"site": "Mg", "mean": 1.95, "tensor": [[1.95, 0, 0], [0, 1.97, 0.26], [0, -0.3, 1.92]]}, {"site": "Hg", "mean": 2.54, "tensor": [[2.5, 0.28, 0.21], [-0.27, 2.48, 0.1], [-0.25, -0.14, 2.64]]}, {"site": "S1", "mean": -2.33, "tensor": [[-2.43, 0, 0], [0, -2.3, -0.17], [0, -0.03, -2.26]]}, {"site": "S2", "mean": -2.35, "tensor": [[-2.26, -0.04, -0.08], [0.12, -2.32, -0.04], [-0.02, -0.06, -2.47]]}], "infrared_active_frequencies_cm-1": [25, 33, 46, 47, 51, 63, 89, 126, 135, 165, 199, 217, 233, 235, 256, 263, 266, 267, 273, 294, 333, 341, 346, 353, 357], "permittivity_that_each_adds": [0.05, 0.0, 0.23, 0.32, 0.55, 0.14, 0.92, 0.58, 0.76, 0.17, 0.29, 0.85, 0.49, 0.51, 0.08, 0.1, 0.04, 0.0, 0.0, 0.0, 0.18, 0.05, 0.23, 0.1, 0.17], "other_optical_frequencies_cm-1": [24, 34, 57, 156, 229, 255, 265, 342], "highest_polar_longitudinal_frequency_cm-1": 379}, "structure": {"cell": {"a": 12.297, "b": 7.113, "c": 6.719}, "sites": [["Mg", "4a", 0, 0.1656, 0], ["Hg", "8b", 0.1652, 0.3282, 0.4989], ["S", "4a", 0, 0.1514, 0.3625], ["S", "8b", 0.1608, 0.3306, 0.8799]], "relaxed_in": "r²SCAN+rVV10", "starting_structure": "a calculated one from the Alexandria database"}, "ground_state": {"method": "r²SCAN+rVV10", "program": "dft", "energy_above_hull_meV_per_atom": 53, "magnetic_order": "none"}, "notes_on_the_results": {"notes": ["The least direct gap is only 1.13 eV in r²SCAN, whose gaps are usually too narrow, so the electronic permittivity and the figures that follow from it may be too large. In our tests r²SCAN's ε∞ was 7% above measurement in GaAs, but 29% in Cu₂O, whose band edge has d states.", "Of the 6.82 that the ions add to the mean permittivity, 0.92 comes from the vibration at 89 cm⁻¹ (kinetic energy 46% S, 36% Mg and 17% Hg), 0.85 from that at 217 cm⁻¹ (86% S) and 0.76 from that at 135 cm⁻¹ (45% S, 33% Hg and 22% Mg). The lowest vibration that adds 0.1 or more is at 46 cm⁻¹ (89% Hg), and adds 0.23. The polar vibrations' mean frequency, weighted by what each adds and taken over inverse squares, is 95 cm⁻¹. That leaves out those under 46 cm⁻¹, which together add only 0.06.", "The lowest optical vibration's kinetic energy is 91% Hg, and the highest one's 50% Mg and 50% S."]}, "run_times": {"this_property": ["r²SCAN+rVV10 finite-difference Γ-point phonons with their ground state (12 atoms, 96 k-points): 2.5 min on 16 vCPUs (AMD EPYC).", "r²SCAN DFPT permittivity and Born charges with their ground state (12 atoms, 96 k-points, 384-point k-mesh for the density and further k-points of its own for the field's response): 2.3 min on 16 vCPUs (AMD EPYC).", "Together these used 77 vCPU-minutes."]}}